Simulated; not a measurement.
{"formula": "La2RuPd3As4", "space_group": "P-4m2", "property": "magnetic ground state among collinear orders", "method": {"name": "r²SCAN", "program": "dft", "known_error": "On metals with no moment on V to Ni or in an f shell in our tests, it told rightly whether a magnet has a net moment or is an antiferromagnet in 4 of 7, gave moments to 7 of 18 that have no magnetic order, and made weak magnets' moments several times too large. Its competing phases and elements may have used any of our builds. Put on one zero, their energies agreed within 0.13 meV per atom in nine of ten, but about one magnetic run in fifty ended in another state."}, "notes": ["The moments are spins alone, and a site's is that within a sphere whose radius is about 0.4 of its atom's shortest bond.", "r²SCAN can give a metal moments that are too large, or that the real one lacks, and can choose the wrong order."], "caution": "Some of these results are doubtful; see the notes after them.", "values": {"magnetic_order": "antiferromagnetic", "kind_of_order_is_decided_in_this_method": true, "net_moment_μB_per_formula_unit": 0.0, "site_moments_μB": {"Ru": [0.74, -0.74]}, "list_of_orders": [{"order": "spins opposed in all of the Ru–Ru pairs at 4.39 Å and all at 10.08 Å", "energy_meV_per_magnetic_atom": -23}, {"order": "the ground state's order (spins opposed in all of the Ru–Ru pairs at 4.39 Å and none at 10.08 Å)", "energy_meV_per_magnetic_atom": -22}, {"order": "spins opposed in none of the Ru–Ru pairs at 4.39 Å and all at 10.08 Å", "energy_meV_per_magnetic_atom": -2.7}, {"order": "parallel spins", "energy_meV_per_magnetic_atom": 0}]}, "structure": {"cell": {"a": 4.389, "c": 10.065}, "sites": [["La", "2g", 0, 0.5, 0.2522], ["Ru", "1a", 0, 0, 0], ["Pd", "1b", 0.5, 0.5, 0], ["Pd", "2g", 0, 0.5, 0.6231], ["As", "1c", 0.5, 0.5, 0.5], ["As", "1d", 0, 0, 0.5], ["As", "2g", 0, 0.5, 0.8709]], "relaxed_in": "r²SCAN", "starting_structure": "a calculated one from the Alexandria database"}, "ground_state": {"method": "r²SCAN", "program": "dft", "energy_above_hull_meV_per_atom": 88}, "notes_on_the_results": {"notes": ["By their coarse meshes of k-points, the list's energies can be several meV off.", "Spins are opposed in all of the Ru–Ru pairs at 4.39 Å and in none at 6.21 Å. The spins form alternating (110) layers, 3.1 Å apart.", "This is the lowest state found from seven collinear starts. The list's distances and energies, per Ru, are from rougher runs with fewer k-points, on the structure relaxed from parallel spins. With the two compared states relaxed and with the full k-points, this state lies 19.7 meV per Ru below parallel spins. The order that is lowest in the list has no final run to set against this one, so the pattern of the opposed spins is in doubt. The list leaves out further states, from +31 up.", "The ground state leaves out spin–orbit coupling, which is strong on Ru, and can change or remove the moments, and with them the order and any gap."]}}